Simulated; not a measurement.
{"step": "HF* → F* + H*", "face": "C54-TiSi₂(111)", "about": "Part of a network of reactions for the thermal atomic layer deposition of TiSi2 on itself. The slab was cut from the crystal at rev-vdW-DF2's lattice (a = 4.805, b = 8.267, c = 8.541 Å), and is 6.9 Å thick, with its lowest 42% of atoms held and Si outermost. In rev-vdW-DF2 it had the lowest surface energy of 26 endings of 9 low-index faces that aren't polar, each in its smallest cell, at chemical potentials midway between those of the film's equilibria with its two neighbouring solids. In rev-vdW-DF2's tests of this slab with Cl, CO and an adatom, a finer k-mesh than the energies' moved an energy of adsorption by up to 0.01 eV (1.1%), a wider cell (where the site was the same) by 0.006 eV (0.5%), and more held layers by 0.04 eV (3.5%), where the percentages are of those energies' mean size. The film is taken to be this form of the crystal, though it may grow in another, or be amorphous.", "method": "Plane-wave PAW DFT in our DFT code. rev-vdW-DF2 made the structures and vibrations, from starts that learned potentials proposed, and r²SCAN+rVV10, optB88-vdW and RPBE are single points on those structures. optB88-vdW is close kin to rev-vdW-DF2, so their agreement shows little, and RPBE has no dispersion, so it binds large fragments too weakly. A star marks what is adsorbed. Each fragment is alone in its cell on a clean face, where a film that grows is crowded and rough. Energies are electronic, with no zero-point energy unless they say so. The slab is Ti24Si48, with its lowest 30 atoms held, in a cell of 1.36 nm² by 22.5 Å, with a dipole correction. Its k-mesh is 2×2 shifted for structures and 3×3 for energies, which are extrapolated from a Gaussian smearing of 0.2 eV. Each energy had a search for lower electronic states. rev-vdW-DF2's also tested for a magnet, and the other methods have spin only where it found one. Wavenumbers are with the slab held still, so by the reduced mass the stretch of a bond to one of its atoms is too low, by up to about half where that atom is much the lighter. Reactants and products are each at their lowest found, and apart, from runs that aren't among those timed here. Free molecules and solids were relaxed in rev-vdW-DF2 too, in cells and meshes of their own, and each method has one cutoff for them and the slab. Atoms count as bonded within 1.22 times the sum of their covalent radii plus 0.1 Å, and hollows of different stacking aren't told apart.", "search": "The learned potential PET-MAD began 18 scans and 40 guesses with the bonds half made, and refined the lowest, which it also tried at 24 other places. Another learned potential climbed from 32 copies of the lowest tops. DFT tried 3 of the lowest paths, and a lower one may exist. Moves between sites and conformers are taken to be faster than the step. One calculator jumped between all these structures, which is the likely cause of any warning on its trajectory's energy.", "known_errors": ["Against 15 barriers of small molecules on Ru, Rh, Ir and NiAl, derived from measurements (three are those of functionals that match molecular beams, one of them RPBE), the mean absolute error was 0.41 eV (46% of the mean size) in rev-vdW-DF2, 0.50 (55%) in r²SCAN+rVV10, 0.35 (39%) in optB88-vdW and 0.16 (18%) in RPBE. On average rev-vdW-DF2 put the 7 from the gas 0.56 eV (77%) too low, the 5 splittings on the surface 0.29 eV (31%) too low and the 3 recombinations 0.28 eV (22%) too high. In rev-vdW-DF2, 29 differences between them of over 0.2 eV (0.87 on average) were 58% off, and 86% had the right sign. So rev-vdW-DF2 missed our pass mark (0.2 eV and 25%, with differences under 50% off and 85% right in sign). RPBE met it. Trends between faces are barely tested. No measured case had a halogen, a precursor or a large ligand, or was on Mo or a silicide.", "A random 162 steps were searched again on PET-MAD alone, about three times as hard and from another seed. In rev-vdW-DF2 its top was over 0.1 eV lower (about 14% of a typical barrier) in 24, and that much higher in 11. Only 10 of the lower ones were converged saddles that lead to the products, and those were at most 0.5 eV lower.", "As a test of the program alone, VASP made r²SCAN+rVV10 single points on the same structures for 1099 steps of smaller fragments without spin. Its barriers differed from our DFT code's by a mean 0.004 eV (0.6% of their mean size), and by at most 0.03."], "outcome": "The top is a saddle that was converged on DFT's forces, with a negative curvature along its mode. DFT relaxations from its two sides gave the structures before and after it. Those could stop at 0.05 eV/Å, so either may be a shelf and no true minimum.", "top_above_the_reactants_eV": {"rev-vdW-DF2": 0.28, "r²SCAN+rVV10": 0.28, "optB88-vdW": 0.28, "RPBE": 0.49, "range": "0.21 eV, 63% of their mean size (0.00 eV without RPBE)"}, "top_above_the_free_molecule_eV": {"rev-vdW-DF2": 0.07, "r²SCAN+rVV10": 0.05, "optB88-vdW": 0.06, "RPBE": 0.43, "range": "0.38 eV, 249% of their mean size (0.02 eV without RPBE)", "signs": "agree"}, "reaction_energy_eV": {"rev-vdW-DF2": -1.18, "r²SCAN+rVV10": -1.26, "optB88-vdW": -1.24, "RPBE": -1.07, "range": "0.19 eV, 16% of their mean size (0.08 eV without RPBE)", "signs": "agree"}, "rates": {"about": "By transition-state theory, at kT/h over the highest in free energy of the top and the two sides, with no tunnelling, diffusion or count of equivalent paths. Where two fragments meet, a constant is per site, and is to be multiplied by both coverages. The adsorbate's atoms vibrate harmonically on a rigid slab, with imaginary modes and those under 50 cm⁻¹ raised to that, which understates the entropy of what is loosely bound.", "°C": [200, 300, 400], "forward": {"rev-vdW-DF2_zero_point_change_to_the_top_eV": -0.12, "rev-vdW-DF2_prefactor_over_the_top_at_300_°C_per_s": "1.9e+11", "log10_rate_constant_per_s": {"rev-vdW-DF2": [9.6, 9.9, 10.1], "r²SCAN+rVV10": [9.7, 9.9, 10.1], "optB88-vdW": [9.6, 9.9, 10.0], "RPBE": [7.4, 8.1, 8.5], "range": [2.3, 1.8, 1.6], "range_without_RPBE": [0.1, 0.0, 0.1]}}, "backward": {"rev-vdW-DF2_zero_point_change_to_the_top_eV": -0.08, "rev-vdW-DF2_prefactor_over_the_top_at_300_°C_per_s": "5.7e+12", "log10_rate_constant_per_s": {"rev-vdW-DF2": [-2.0, 0.6, 2.5], "r²SCAN+rVV10": [-2.8, 0.0, 1.9], "optB88-vdW": [-2.7, 0.1, 2.0], "RPBE": [-3.0, -0.2, 1.8], "range": [1.0, 0.8, 0.7], "range_without_RPBE": [0.8, 0.6, 0.6]}}, "from_the_gas": {"about": "Of an ideal gas that is trapped at every collision, and then either leaves or takes this step, on 15 sites a nm².", "collisions_per_site_and_s_at_10_Pa": [18000.0, 16000.0, 15000.0], "log10_chance_per_collision": {"rev-vdW-DF2": [-2.2, -2.2, -2.2], "r²SCAN+rVV10": [-2.0, -2.0, -2.0], "optB88-vdW": [-2.1, -2.1, -2.1], "RPBE": [-6.1, -5.4, -4.9], "range": [4.1, 3.4, 2.9], "range_without_RPBE": [0.2, 0.2, 0.2]}}}, "in_rev-vdW-DF2": {"apart": {"HF*": "no bond to the slab", "F*": "F to 1 Si", "H*": "H to 1 Si and 1 Ti"}, "along_the_path": {"before": {"eV_against_the_top_on_the_structures_mesh": -0.27, "parting_F1–H2_Å": 0.95, "bonded": "no bond to the slab"}, "top": {"eV_against_the_top_on_the_structures_mesh": 0.0, "parting_F1–H2_Å": 1.25, "bonded": "F to 1 Ti; H to 1 Si and 1 Ti"}, "after": {"eV_against_the_top_on_the_structures_mesh": -0.62, "parting_F1–H2_Å": 2.46, "bonded": "F to 1 Ti; H to 1 Si and 1 Ti"}}, "at_the_top": {"bonds_to_the_slab_Å": {"F1–Ti(s)": [2.14], "H2–Si(s)": [1.72], "H2–Ti(s)": [2.13]}, "own_bonds_Å": {"F1–H2": 1.25}, "bader_charge_e": -0.59, "bader_charges_e": {"F1": -0.7, "H2": 0.12}, "work_function_eV": {"clean": 4.68, "with_it": 4.84}, "d_band_centre_of_the_bonded_atoms_when_clean_eV": 1.13, "largest_move_of_a_slab_atom_Å": 0.36, "wavenumbers_cm-1": "768i 97 299 381 661 961", "structure_Å": "F1 0.00 0.00 1.31; H2 -0.87 -0.84 1.00; Ti(s) -0.13 -0.02 -0.83; Si(s) -1.74 -2.00 0.08"}}, "notes": ["No barrier was sought between the gas and its adsorbed state."], "run_times": ["a search for a fragment's poses with the learned potential PET-MAD (74 atoms): 188 s on 16 vCPUs (AMD EPYC).", "a search for a step's saddles with the learned potential PET-MAD (74 atoms): 964 s on 16 vCPUs (AMD EPYC).", "rev-vdW-DF2 search for a saddle and its ends in our DFT code, with the learned potential PET-MAD choosing the steps (74 atoms): 492 s on 16 vCPUs (AMD EPYC).", "rev-vdW-DF2 relaxation of a slab in our DFT code (72 atoms): 25 s on 16 vCPUs (AMD EPYC).", "rev-vdW-DF2 single point on a slab in our DFT code, with a search for lower electronic states, 3 runs (72 to 74 atoms): 15 to 264 s each on 16 vCPUs (AMD EPYC).", "r²SCAN+rVV10 single point on a slab in our DFT code, with a search for lower electronic states, 2 runs (72 to 74 atoms): 68 to 133 s each on 16 vCPUs (AMD EPYC, Intel Xeon).", "optB88-vdW single point on a slab in our DFT code, with a search for lower electronic states, 2 runs (72 to 74 atoms): 23 to 60 s each on 16 vCPUs (AMD EPYC).", "RPBE single point on a slab in our DFT code, with a search for lower electronic states, 2 runs (72 to 74 atoms): 31 s each on 16 vCPUs (AMD EPYC).", "searches for saddles and their ends with a learned potential, and not DFT (74 atoms): 23 s on one shared H100.", "rev-vdW-DF2 force constants of an adsorbate by finite differences in our DFT code (74 atoms): 147 s on 16 vCPUs (AMD EPYC)."]}